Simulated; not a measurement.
{"title": "Au dissolved in V₂N", "series": ["Au in conducting nitrides, between the sites", "Au in conducting nitrides, on a metal's site", "Au in conducting nitrides, on a non-metal's site", "Guests in V₂N, between the sites", "Guests in V₂N, on the N site", "Guests in V₂N, on the V site"], "method": "Plane-wave PAW DFT in our DFT code, in a neutral periodic cell of the ideal crystal, of fixed size, at 0 K, with no zero-point energy or spin–orbit coupling. The learned potential PET-MAD-S 1.6 proposed starting structures, and gives none of the values. r²SCAN relaxed them with quicker settings: a 2×2×2 k-mesh, a smearing of 0.2 eV, coarser grids, larger cores for a host's late metals, and plane waves that fade out around 390 eV. r²SCAN's energies are single points at those structures, on a 6×6×6 mesh (interpolated from a coarser one) with that cutoff at 510 eV and a search for lower electronic and magnetic states, and are extrapolated from a smearing of 0.1 eV to none. PBEsol, RPBE and optB86b-vdW gave single points on the coarse mesh, with spin only where r²SCAN has moments and with those structures stretched to each one's own lattice, and take r²SCAN's correction for the mesh.", "definitions": "A solution energy is that of putting one guest atom in the crystal, and is positive where that costs energy. The guest comes from face-centred cubic Au. A removed host atom goes to a reservoir at either of two limits. Each is where the host meets that pure element (body-centred cubic V; N₂ gas) or, if that comes first, where the other element's vacancies cost nothing. Each method has its own limits, which are named as in r²SCAN. These are outer bounds, which ignore antisites, the host's other compounds and any that the guest would form. A relaxation volume is by how much the defect would swell the crystal at a fixed shape (which the bulk modulus also assumes), from the cell's pressure. The strain energy is roughly what that swelling would take off the solution energy, and hasn't been taken off. A route's highest saddle includes the making of any vacancy, and so is its activation energy in equilibrium, along its easiest direction. Routes and sites that aren't listed aren't compared, and may be lower.", "known_errors": "These solution energies haven't been checked against measurements. Interstitials' barriers in compounds haven't been checked against measurements. In compounds, activation energies were on average 51% off the measured ones, and 9 of 10 were too high. That misses our mark for the values. In tests, a final mesh 1.6 times as dense moved 9 solution energies by 0.03 eV on average (0.9% of their size, and 0.06 eV at most). Cells of twice the size moved 15 solution energies by 0.05 eV on average (1.4% of their size, and 0.19 eV at most). VASP in our DFT code's place moved 9 solution energies by 0.01 eV on average (0.3% of their size, and 0.03 eV at most).", "doubts": ["Some of these results are doubtful; see the notes after them."], "host": {"name": "V₂N", "structure": "ε-Fe₂N type, a hexagonal metal with half its octahedral holes filled", "space_group": "P-31m (162)", "r²SCAN lattice constants, Å": [4.876, 4.876, 4.515], "r²SCAN bulk modulus, GPa": 287, "supercell": "108 sites, at least 10.75 Å from their images", "formation energy, eV per atom": {"r²SCAN": -1.1, "PBEsol": -1.12, "RPBE": -0.85, "optB86b-vdW": -1.1}, "r²SCAN mean Bader charges, e": {"V": 0.89, "N": -1.79}, "r²SCAN chemical potentials, in eV from the pure elements'": {"V-rich": {"V": 0.0, "N": -3.29}, "N-rich": {"V": -1.64, "N": 0.0}}}, "sites": {"on the V site": {"solution energy, eV": {"against pure V": {"r²SCAN": 4.5, "PBEsol": 4.43, "RPBE": 4.2, "optB86b-vdW": 4.34}, "V-rich": {"r²SCAN": 4.5, "PBEsol": 4.43, "RPBE": 4.2, "optB86b-vdW": 4.34}, "N-rich": {"r²SCAN": 2.85, "PBEsol": 2.75, "RPBE": 2.93, "optB86b-vdW": 2.69}}, "agreement": "r²SCAN, PBEsol, RPBE and optB86b-vdW put its value against pure V from 4.20 to 4.50 eV, a spread of 7% of r²SCAN's value.", "in r²SCAN": {"guest's nearest atoms' distances, Å": {"N": [2.25, 2.31, 2.31], "V": [2.6, 2.62, 2.62, 2.69, 2.69, 2.8, 2.8]}, "guest's Bader charge, e": -0.66, "guest's Bader volume, Å³": 18.1, "guest's moment, μB": 0.0, "relaxation volume, Å³": 7.3, "those distances in the perfect crystal, Å": {"N": [1.98, 1.98, 1.98]}, "guest's distance from the site, Å": 0.34, "largest move of a host atom, Å": 0.28, "strain energy of the fixed cell, eV": 0.04, "atoms around the guest (x y z from it, Å)": "N -1.02 1.76 0.96; N -0.97 -1.36 -1.59; N 1.66 0.16 -1.59; V 0.79 -1.37 2.06; V 0.69 1.61 1.95; V -1.74 0.20 1.95; V -0.12 -2.67 -0.35; V 2.37 -1.23 -0.35; V -2.49 -1.24 -0.31; V 2.32 1.53 -0.31; V 0.73 -1.25 -2.60; V -2.54 1.58 -0.27; V -0.09 2.99 -0.27; V -1.72 0.09 -2.64; V 0.78 1.54 -2.64; N 1.53 -2.65 0.79; N -0.91 -1.24 3.07; N 1.54 0.17 3.07"}}, "on the N site": {"solution energy, eV": {"against pure N": {"r²SCAN": 8.08, "PBEsol": 8.28, "RPBE": 7.26, "optB86b-vdW": 8.02}, "V-rich": {"r²SCAN": 4.8, "PBEsol": 4.91, "RPBE": 4.71, "optB86b-vdW": 4.74}, "N-rich": {"r²SCAN": 8.08, "PBEsol": 8.28, "RPBE": 7.26, "optB86b-vdW": 8.02}}, "agreement": "r²SCAN, PBEsol, RPBE and optB86b-vdW put its value against pure N from 7.26 to 8.28 eV, a spread of 13% of r²SCAN's value.", "in r²SCAN": {"guest's nearest atoms' distances, Å": {"V": [2.29, 2.29, 2.29, 2.73, 2.73, 2.73, 2.86, 2.86, 2.86]}, "guest's Bader charge, e": -1.64, "guest's Bader volume, Å³": 20.6, "guest's moment, μB": 0.0, "relaxation volume, Å³": 16.6, "those distances in the perfect crystal, Å": {"V": [1.98, 1.98, 1.98, 1.98, 1.98, 1.98]}, "guest's distance from the site, Å": 1.07, "largest move of a host atom, Å": 0.66, "strain energy of the fixed cell, eV": 0.22, "atoms around the guest (x y z from it, Å)": "V -2.29 0.00 0.09; V 1.14 1.98 0.10; V 1.14 -1.98 0.10; V 1.65 0.00 2.17; V -0.83 -1.43 2.17; V -0.83 1.43 2.17; V 1.67 0.00 -2.32; V -0.84 -1.45 -2.32; V -0.84 1.45 -2.32; N 2.50 -1.45 -1.21; N 2.50 1.45 -1.21; N 0.00 -2.89 -1.21; N -2.51 -1.44 -1.21; N -2.51 1.45 -1.21; N 0.00 2.90 -1.21; V 3.21 0.00 -0.05; V -1.61 -2.78 -0.05; V -1.61 2.78 -0.05; N 0.00 0.00 -3.41", "each Wyckoff site's energy over the lowest, with the quicker settings, eV": [["1a", 0.0], ["2d", 0.29]]}}, "added, as an interstitial": {"solution energy, eV": {"r²SCAN": 6.11, "PBEsol": 6.24, "RPBE": 5.95, "optB86b-vdW": 5.97}, "agreement": "r²SCAN, PBEsol, RPBE and optB86b-vdW put it from 5.95 to 6.24 eV, a spread of 5% of r²SCAN's value.", "in r²SCAN": {"form": "The guest lies off the sites, 0.97 Å from the nearest. Empty or shared sites: N (1.0 Å from the guest), V (1.6 Å from the guest), V (1.6 Å from the guest), V (1.6 Å from the guest). An atom of V (2.3 Å from the guest) lies off the sites, 1.94 Å from an atom of N. An atom of V (2.3 Å from the guest) lies off the sites, 1.94 Å from an atom of N. An atom of V (2.3 Å from the guest) lies off the sites, 1.94 Å from an atom of N. An atom of N (3.1 Å from the guest) lies off the sites, 1.95 Å from an atom of V.", "guest's nearest atoms' distances, Å": {"V": [2.32, 2.32, 2.32, 2.67, 2.67, 2.67, 2.89, 2.89, 2.89]}, "guest's Bader charge, e": -1.51, "guest's Bader volume, Å³": 20.5, "guest's moment, μB": 0.0, "relaxation volume, Å³": 22.4, "atoms around the guest (x y z from it, Å)": "V -1.37 -1.82 -0.44; V 2.26 -0.28 -0.44; V -0.89 2.10 -0.44; V 0.85 -1.44 2.09; V -1.67 -0.02 2.09; V 0.82 1.45 2.09; V 0.80 -1.41 -2.39; V -1.62 0.01 -2.39; V 0.82 1.40 -2.39; N 0.00 0.00 3.10; N 2.51 -1.49 1.04; N -2.55 -1.43 1.04; N 0.04 2.92 1.04; N 0.00 -2.89 -1.32; N -2.50 1.45 -1.32; N 2.50 1.45 -1.32; V 1.62 -2.84 -0.16; V 1.65 2.83 -0.16; V -3.27 0.02 -0.16", "strain energy of the fixed cell, eV": 0.4}}}, "compared": {"V-rich": {"lowest of these sites": {"r²SCAN": "V site", "PBEsol": "V site", "RPBE": "V site", "optB86b-vdW": "V site"}, "each route's highest saddle over the guest on its lowest site, eV": {"as an interstitial": {"r²SCAN": 4.12, "PBEsol": 4.06, "RPBE": 4.07, "optB86b-vdW": 3.86}, "by V vacancies": {"r²SCAN": 4.82, "PBEsol": 5.24, "RPBE": 4.52, "optB86b-vdW": 4.99}}, "lowest of these routes": {"r²SCAN": "as an interstitial", "PBEsol": "as an interstitial", "RPBE": "as an interstitial", "optB86b-vdW": "as an interstitial"}}, "N-rich": {"lowest of these sites": {"r²SCAN": "V site", "PBEsol": "V site", "RPBE": "V site", "optB86b-vdW": "V site"}, "each route's highest saddle over the guest on its lowest site, eV": {"as an interstitial": {"r²SCAN": 5.76, "PBEsol": 5.75, "RPBE": 5.35, "optB86b-vdW": 5.5}, "by V vacancies": {"r²SCAN": 3.18, "PBEsol": 3.55, "RPBE": 3.24, "optB86b-vdW": 3.34}}, "lowest of these routes": {"r²SCAN": "by V vacancies", "PBEsol": "by V vacancies", "RPBE": "by V vacancies", "optB86b-vdW": "by V vacancies"}}}, "notes_on_the_results": {"doubts": ["The route by V vacancies has doubts, which its own record lists."]}, "run_times": ["r²SCAN relaxation of the perfect supercell, in our DFT code (108 atoms): 55 s on 16 vCPUs (AMD EPYC).", "r²SCAN single points at the full cutoff, on the fine mesh with a search for lower electronic states, and on the coarse mesh, in our DFT code (108 atoms): 657 s on 16 vCPUs (AMD EPYC).", "single points in PBEsol, RPBE, optB86b-vdW, in our DFT code (108 atoms): 103 s on 8 vCPUs (AMD EPYC).", "relaxations of a reference crystal or molecule in each functional, in our DFT code, 8 runs (1 to 9 atoms): 8 to 49 s each on 8 vCPUs (AMD EPYC, Intel Xeon).", "a search for single sites' forms with the learned potential PET-MAD-S 1.6, which only proposes structures, 2 runs (108 atoms): 144 to 212 s each on 4 vCPUs (AMD EPYC).", "r²SCAN relaxations of one site, in our DFT code, 2 runs (108 atoms): 93 to 161 s each on 8 vCPUs (AMD EPYC 9755).", "r²SCAN single points at the full cutoff, on the fine mesh with a search for lower electronic states, and on the coarse mesh, in our DFT code, 7 runs (108 to 109 atoms): 39 to 71 s each on one H100.", "single points in PBEsol, RPBE, optB86b-vdW, in our DFT code, 3 runs (108 to 109 atoms): 10 to 46 s each on one H100.", "a search for forms and paths with the learned potential PET-MAD-S 1.6, which only proposes structures (109 atoms): 2,116 s on 8 vCPUs (Intel Xeon).", "a stretch of the search for the lowest path, which is many r²SCAN relaxations and elastic bands, in our DFT code (109 atoms): 332 s on one H100."]}